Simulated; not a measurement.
{"formula": "MgTi2Rh5B2", "space_group": "P4/mbm", "property": "magnetic ground state among collinear orders", "method": {"name": "r²SCAN", "program": "dft", "known_error": "On metals with no moment on V to Ni or in an f shell in our tests, it told rightly whether a magnet has a net moment or is an antiferromagnet in 4 of 7, gave moments to 7 of 18 that have no magnetic order, and made weak magnets' moments several times too large. Its competing phases and elements may have used any of our builds. Put on one zero, their energies agreed within 0.13 meV per atom in nine of ten, but about one magnetic run in fifty ended in another state."}, "notes": ["The moments are spins alone, and a site's is that within a sphere whose radius is about 0.4 of its atom's shortest bond."], "caution": "Some of these results are doubtful; see the notes after them.", "structure": {"cell": {"a": 9.22, "c": 2.997}, "sites": [["Mg", "2a", 0, 0, 0], ["Ti", "4g", 0.1759, 0.6759, 0], ["Rh", "2c", 0, 0.5, 0.5], ["Rh", "8j", 0.0718, 0.2189, 0.5], ["B", "4g", 0.3744, 0.8744, 0]], "relaxed_in": "r²SCAN", "starting_structure": "a calculated one from the Alexandria database"}, "values": {"magnetic_order": "antiferromagnetic", "kind_of_order_is_decided_in_this_method": false, "net_moment_μB_per_formula_unit": 0.0, "site_moments_μB": {"Ti": [0.28, -0.28]}, "list_of_orders": [{"order": "the ground state's order (spins opposed in all of the Ti–Ti pairs at 4.59 Å, half at 4.80 Å and none at 6.79 Å)", "energy_meV_per_magnetic_atom": -6.0}, {"order": "spins opposed in all of the Ti–Ti pairs at 4.59 Å, half at 4.80 Å and all at 6.79 Å", "energy_meV_per_magnetic_atom": -4.5}, {"order": "spins opposed in none of the Ti–Ti pairs at 4.59 Å, all at 4.80 Å and none at 6.79 Å", "energy_meV_per_magnetic_atom": -4.1}, {"order": "spins opposed in half of the Ti–Ti pairs at 4.59 Å, half at 4.80 Å and half at 6.79 Å", "energy_meV_per_magnetic_atom": -3.2}, {"order": "parallel spins", "energy_meV_per_magnetic_atom": 0}]}, "ground_state": {"method": "r²SCAN", "program": "dft", "energy_above_hull_meV_per_atom": 47}, "notes_on_the_results": {"notes": ["By their coarse meshes of k-points, the list's energies can be several meV off.", "The magnetic order is undecided, since the lowest states are too close to rank with confidence. One of them has a net moment of 0.3 μB per formula unit, and the values are for another. Spins are parallel out to 3.00 Å, and opposed in all of the Ti–Ti pairs at 4.59 Å and in half at 4.81 Å. DFT often gives a metal weak moments that the real one lacks, so this one's may not be real.", "This is the lowest state found from 12 collinear starts. The list's distances and energies, per Ti, are from rougher runs with fewer k-points, on the structure relaxed from parallel spins. With the two compared states relaxed and with the full k-points, this state lies 6.1 meV per Ti below parallel spins. The list leaves out further states, from −2.5 up."]}}